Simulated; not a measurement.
{"formula": "WO3", "space_group": "P-1", "property": "point defect", "of": {"defect": "Co on W's site", "site": ["W", "2i", 0.2514, 0.5292, 0.7192]}, "method": {"name": "DD-RSH-CAM supercell at one k-point, with the atoms held where r²SCAN left them after a search in PBEsol, and corrected for its size", "program": "VASP 6.6.1, with our DFT code for the band gap and the permittivities, and pydefect 0.10.1 for the correction", "known_error": "Only four levels of V to Ni in semiconductors were checked, which were 0.5 eV from measured ones on average and up to 1.2."}, "notes": ["The remaining notes are on the crystal's structure and ground state.", "The gap in r²SCAN is typically 20 to 30% too narrow, by our tests."], "caution": "Some of these results are doubtful; see the notes after them.", "structure": {"cell": {"a": 7.361, "b": 7.525, "c": 7.734, "alpha": 89.02, "beta": 89.31, "gamma": 89.33}, "sites": [["W", "2i", 0.2429, 0.022, 0.284], ["W", "2i", 0.2488, 0.5244, 0.2167], ["W", "2i", 0.2514, 0.5292, 0.7192], ["W", "2i", 0.257, 0.0267, 0.7815], ["O", "2i", -0.0001, 0.9667, 0.2828], ["O", "2i", 0.0019, 0.4663, 0.7805], ["O", "2i", 0.2178, 0.5351, 0.4947], ["O", "2i", 0.2154, 0.0342, 1.0052], ["O", "2i", 0.2169, 0.2586, 0.276], ["O", "2i", 0.214, 0.7588, 0.7693], ["O", "2i", 0.2855, 0.7589, 0.2246], ["O", "2i", 0.2835, 0.2585, 0.731], ["O", "2i", 0.2823, 0.488, 0.9947], ["O", "2i", 0.2843, 0.9871, 0.5054], ["O", "2i", 0.4979, 0.4655, 0.282], ["O", "2i", 0.4996, 0.0331, 0.2153]], "relaxed_in": "r²SCAN", "starting_structure": "a measured one from the Crystallography Open Database"}, "values": {"stable_charges": null, "transition_levels": null}, "ground_state": {"method": "r²SCAN", "program": "our DFT code", "energy_above_hull_meV_per_atom": 0, "magnetic_order": "none"}, "notes_on_the_results": {"notes": ["Charges from +3 to −3 were calculated, in a supercell of 64 atoms whose images lie 10.5 Å apart. There, at one mean-value k-point, away from Γ, VASP relaxed 33 defect structures with PBEsol, and then, with r²SCAN, the best at each charge that the defect held. A relaxation stops, often at its first step in the second functional, once it is predicted to gain under 4 meV more in the first or 8 meV in the second, and that gain is counted. One that runs out of steps may have up to 50 meV left. The size correction (after Kumagai and Oba) uses a static permittivity of 11 to 79 by axis. Of three sites it is on the one that is lowest at a charge of −3, by 0.00 and 0.07 eV in PBEsol. Its other charges were started only there, and on another site its levels may differ. Of the four sites that W has, only three were calculated.", "VASP then ran DD-RSH-CAM on six of the defect's structures and on the perfect cell, with the atoms held. Those are the states that were stable in r²SCAN or might become so, and the hybrid hasn't tested any other charge. The valence-band top is the perfect cell's highest level, moved by r²SCAN's step from its k-point to the true top, and the gap of 3.8 eV is DD-RSH-CAM's by our DFT code. These values leave out spin–orbit coupling, which narrows the ground state's gap by 0.05 eV. DD-RSH-CAM's share of exact exchange falls from 100% at short range to 19% at long range, which is the inverse of the crystal's electronic permittivity, and is half way between at 0.4 Å. Where a band edge is made of d levels whose shell isn't full, DD-RSH-CAM's gap can be far too wide: by 1 to 3 eV in the monoxides from MnO to NiO (Liu et al., 2020, J. Phys.: Condens. Matter 32, 015502). In our tests it is 0.7 eV too wide in TiO₂, whose shell is empty, and in LiCoO₂, whose cobalt has no moment, it is 6.5 eV where HSE06 gives 4.2.", "Its levels in DD-RSH-CAM aren't settled, since not every run finished soundly.", "Counting from the valence-band top, the study from r²SCAN's energies, in HSE06's gap of 3.0 eV, has (+2/0) at 1.11 eV; (0/−2) at 1.62 eV; (−2/−3) at 1.66 eV. That puts (+2/0) 1.86 eV, (0/−2) 1.36 eV and (−2/−3) 1.31 eV below HSE06's conduction-band bottom. Not all of that study's levels are settled.", "These further numbers aren't settled. By DD-RSH-CAM's own states, at +2, 0, −1, −2 and −3, (+2/0) lies 1.36 eV above the valence-band top, (0/−2) lies 1.88 eV below the conduction-band bottom and (−2/−3) lies 0.14 eV below the conduction-band bottom."]}, "run_times": {"this_property": ["Our DFT code, r²SCAN DFPT permittivity and Born charges with their ground state (32 atoms, 36 k-points, further k-points of its own for the field's response): 7.0 min on 16 vCPUs (Intel Xeon).", "Our DFT code, RPA@r²SCAN dielectric matrix at one q-point with its ground state (32 atoms, 2 k-points, 1,787 empty bands, 150 eV screening cutoff): 60 s on 16 vCPUs (AMD EPYC).", "Our DFT code, DD-RSH-CAM single point (32 atoms, 3×3×3 k-mesh): 2.0 min on 32 vCPUs (AMD EPYC).", "Our DFT code, r²SCAN single point (32 atoms, 3×3×3 k-mesh): 17 s on 4 vCPUs (Intel Xeon 6975P-C).", "Our DFT code, HSE06 single point (32 atoms, 3×3×3 k-mesh): 2.1 min on 32 vCPUs (AMD EPYC).", "Our DFT code, r²SCAN single point with band energies (32 atoms, 48 k-points, bands at 4 k-points): 31 s on 16 vCPUs (Intel Xeon).", "Our DFT code, r²SCAN DFPT Γ-point phonons, permittivity and Born charges with their ground state (32 atoms, 36 k-points, further k-points of its own for the field's response): 4.0 min on 16 vCPUs (AMD EPYC).", "pydefect, finite-size charge corrections, 43 runs: 2 to 3 s each on 4 vCPUs, summing to 1.7 min.", "Its runs, timed or not, include those on the perfect crystal, and the semilocal search for the defect's structures."]}}